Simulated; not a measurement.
{"formula": "K2Ti6O13", "space_group": "C2/m", "property": "lattice thermal conductivity", "of": {"temperature_K": 300}, "method": {"name": "the phonons' Boltzmann equation with three-phonon, four-phonon and isotope scattering, and wave-like tunnelling between branches, on forces from r²SCAN", "program": "The DFT code, phono3py 4.13 and FourPhonon 1.3, with our own scripts for the force constants", "known_error": "In our test of r²SCAN near 300 K on 44 crystals that are bonded in three dimensions, it lay typically 13% above single crystals' measured values and 50% above polycrystals', and one in ten was off by a factor of 2."}, "notes": ["The conductivity is a mean over directions, for the perfect lattice as it is at 0 K, whether or not that survives to this temperature.", "The force constants were fitted to the forces in 70 randomly displaced supercells, with Born charges found by perturbation theory with r²SCAN.", "The strongest bonds set the cubic forces' share, which says little of a loosely held atom.", "The carriers' medians are weighted by the heat that each mode carries, and that of the free path needn't be the product of the other two. These medians follow whichever modes still carry the heat, so more scattering can raise them.", "The carriers' speed along a direction is only its part that way, and the figures that name no direction are of the mean.", "Branches are counted from the lowest at each wavevector.", "The phonons' mesh has 330 wavevectors, and a listed mode's share of the heat is that of all its equivalent wavevectors together. The modes nearest Γ also stand for the longer waves that the mesh misses, so their shares, and those of the lowest frequencies, depend on the mesh.", "Tunnelling between branches is in the conductivity, and is left out of the shares of the heat and of the medians.", "An element's sites are numbered in the order in which the structure lists them.", "Wavevectors q are in the reciprocal axes of the conventional cell.", "The remaining notes are on the crystal's structure and ground state.", "In a wide-gap oxide of Ti, V, Nb, Ta, Mo or W, the gap in r²SCAN is typically 0 to 15% below the measured edge of absorption, by our tests."], "structure": {"cell": {"a": 15.625, "b": 3.787, "c": 9.138, "beta": 99.81}, "sites": [["K", "4i", 0.4545, 0, 0.2448], ["Ti", "4i", 0.1146, 0, 0.0965], ["Ti", "4i", 0.1709, 0, 0.4376], ["Ti", "4i", 0.2319, 0, 0.7761], ["O", "2a", 0, 0, 0], ["O", "4i", 0.0779, 0, 0.2908], ["O", "4i", 0.1346, 0, 0.6159], ["O", "4i", 0.1669, 0, 0.9157], ["O", "4i", 0.2392, 0, 0.2406], ["O", "4i", 0.2965, 0, 0.5716], ["O", "4i", 0.3581, 0, 0.887]], "relaxed_in": "r²SCAN", "starting_structure": "a measured one from the Crystallography Open Database"}, "values": {"conductivity_W_per_m_K": 4.2, "conductivity_by_axis_W_per_m_K": {"a": 2.7, "b": 5.5, "c": 4.1}, "principal_conductivities_W_per_m_K": [2.6, 4.4, 5.5], "isotopically_pure_conductivity_W_per_m_K": 4.2, "conductivity_in_100_nm_grains_W_per_m_K": 3.3, "conductivity_by_axis_within_one_100_nm_grain_W_per_m_K": {"a": 2.0, "b": 4.6, "c": 3.1}, "frequency_below_which_heat_is_carried_in_100_nm_grains_cm-1": {"50%": 99, "90%": 335}, "percent_of_heat_by_the_lowest_three_branches_in_100_nm_grains": 50, "lattice_thermal_diffusivity_mm2_per_s": 1.7, "isochoric_heat_capacity_MJ_per_m3_K": 2.47, "heat_carriers": {"median_free_path_nm": 20, "median_speed_km_per_s": 3.4, "median_lifetime_ps": 5.0, "percent_of_heat_capacity_that_carries_half_the_heat": 0.78}, "heat_carriers_along_the_best_direction": {"median_speed_km_per_s": 2.6, "median_lifetime_ps": 3.2, "percent_of_heat_capacity_that_carries_half_the_heat": 1.1}, "heat_carriers_along_the_worst_direction": {"median_speed_km_per_s": 2.4, "median_lifetime_ps": 8.3, "percent_of_heat_capacity_that_carries_half_the_heat": 0.27}, "frequency_below_which_heat_is_carried_cm-1": {"50%": 70, "90%": 307}, "percent_of_heat_by_frequency_cm-1": {"0 to 50": 30, "50 to 100": 32, "100 to 150": 13, "150 to 200": 7, "200 to 250": 4, "250 to 300": 3, "300 to 350": 4, "350 to 400": 2, "over 400": 4}, "percent_of_heat_by_branch": {"1": 22, "2": 21, "3": 18, "4": 3, "5": 3, "6": 3, "7 to 63": 30}, "modes_that_carry_the_most_heat": [{"branch": 2, "at": "q = (0, 1/11, 0)", "equivalent_wavevectors": 2, "frequency_cm-1": 32, "speed_km_per_s": 4.0, "lifetime_ps": 46, "percent_of_heat": 4.1}, {"branch": 3, "at": "q = (1/3, 0, 0)", "equivalent_wavevectors": 2, "frequency_cm-1": 48, "speed_km_per_s": 6.6, "lifetime_ps": 18, "percent_of_heat": 3.6}, {"branch": 2, "at": "q = (0, 0, 1/5)", "equivalent_wavevectors": 2, "frequency_cm-1": 32, "speed_km_per_s": 4.3, "lifetime_ps": 38, "percent_of_heat": 3.4}, {"branch": 3, "at": "q = (0, 0, 1/5)", "equivalent_wavevectors": 2, "frequency_cm-1": 62, "speed_km_per_s": 7.4, "lifetime_ps": 12, "percent_of_heat": 3.1}, {"branch": 1, "at": "q = (1/3, 0, 0)", "equivalent_wavevectors": 2, "frequency_cm-1": 26, "speed_km_per_s": 3.6, "lifetime_ps": 44, "percent_of_heat": 2.7}, {"branch": 2, "at": "q = (1/3, 1/11, 0)", "equivalent_wavevectors": 4, "frequency_cm-1": 43, "speed_km_per_s": 4.1, "lifetime_ps": 15, "percent_of_heat": 2.2}, {"branch": 3, "at": "q = (0, 1/11, 0)", "equivalent_wavevectors": 2, "frequency_cm-1": 67, "speed_km_per_s": 7.9, "lifetime_ps": 6.3, "percent_of_heat": 2.1}, {"branch": 1, "at": "q = (0, 0, 1/5)", "equivalent_wavevectors": 2, "frequency_cm-1": 24, "speed_km_per_s": 3.4, "lifetime_ps": 34, "percent_of_heat": 1.9}], "heat_capacity_weighted_anharmonic_linewidth_percent_of_frequency": 2.9, "cubic_forces_at_classical_thermal_displacements_percent_of_harmonic": 14, "four_phonon_percent_of_heat_carrying_phonons_scattering": 7, "tunnelling_percent_of_conductivity": 17}, "measured": ["Measured: thermal conductivity 3.52 W/(m K) (ceramic, 300 K, 2.2% porosity)."], "ground_state": {"method": "r²SCAN", "program": "dft", "energy_above_hull_meV_per_atom": 0, "magnetic_order": "none"}, "notes_on_the_results": {"notes": ["The direction of the lowest principal value lies 13° from a.", "The conductivity would be 6% higher without four-phonon scattering, and unchanged in the relaxation-time approximation.", "Our own correction for the longest sound waves, which phono3py's mesh samples poorly, gives 13% of the conductivity.", "The grains' walls are taken to scatter every phonon. The conductivity in grains includes 0.71 W/(m K) of tunnelling, which was calculated again with the walls' scattering added to the modes' widths. The values by axis within one grain include tunnelling.", "Tunnelling isn't calculated again for the mean values without four-phonon scattering and with one isotope of each element, but is held at 0.70 W/(m K).", "By the fitted force constants, the lowest optical mode at Γ is 94 cm⁻¹, moving the atoms mostly along c, with 77% of its kinetic energy on K and 15% on Ti; and the lowest mode of the waves that double the cell, at q = (0, 0, 1/2), is 53 cm⁻¹, moving the atoms mostly along a, with 49% of its kinetic energy on Ti (27% on Ti1 and 20% on Ti3), 38% on O (11% on O4) and 13% on K. A mode can be low because its atoms are heavy, so these shares needn't show which atom is held most loosely.", "A separate calculation of its harmonic spectrum, by frozen waves, found no imaginary mode at its own wavevectors."]}, "run_times": {"this_property": ["Drawing of randomly displaced supercells: 3 s on 4 vCPUs (AMD EPYC).", "r²SCAN single point, 74 runs: from 7 s (105 atoms, 2 k-points) to 29 s (105 atoms, 8 k-points) on 16 vCPUs, summing to 17 min.", "r²SCAN DFPT permittivity and Born charges with their ground state (21 atoms, 36 k-points, further k-points of its own for the field's response): 15 s on 16 vCPUs (AMD EPYC).", "phono3py and FourPhonon, phonon Boltzmann transport with three-phonon scattering and randomly sampled four-phonon processes, after a fit of force constants to given forces (21 atoms, 330 three-phonon q-points): 9.7 min on 16 vCPUs (AMD EPYC).", "Together these used 7.2 vCPU-hours."]}}